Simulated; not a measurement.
{"formula": "MgSi", "space_group": "P-1", "property": "relaxed structure and formation energy", "method": {"name": "r²SCAN", "program": "dft", "known_error": "On alloys and other crystals with few anions or none in our tests, it missed measured formation enthalpies by 0.05 eV per atom and volumes by 1.5% on average. Its competing phases and elements may have used any of our builds. Put on one zero, their energies agreed within 0.13 meV per atom in nine of ten, but about one magnetic run in fifty ended in another state."}, "notes": ["A learned potential took the relaxation's first steps, and DFT finished it. No distortion of lower symmetry was looked for, except any that an order of spins or orbitals brings, so the crystal may be unstable against one.", "The hull is built from a list of measured and predicted phases of these elements, in the same method. Most of those were relaxed by a learned potential and then loosely by DFT, which in a few left the potential's cell as it was.", "The states at the Fermi level are averaged over about 0.1 eV.", "A label such as Mg1 counts that element's sites, in the structure's order.", "The formation energy is relative to hcp Mg and diamond Si."], "structure": {"cell": {"a": 4.318, "b": 6.26, "c": 8.928, "alpha": 76.51, "beta": 89.85, "gamma": 74.04}, "sites": [["Mg", "2i", 0.0818, 0.4183, 0.3313], ["Mg", "2i", 0.1676, 0.2138, 0.0105], ["Mg", "2i", 0.2671, 0.0078, 0.6677], ["Si", "2i", 0.3157, 0.788, 0.1972], ["Si", "2i", 0.3576, 0.7055, 0.4724], ["Si", "2i", 0.4214, 0.5722, 0.8657]], "relaxed_in": "r²SCAN", "before_relaxation": {"source": "a calculated one from the Alexandria database", "space_group": "P-1", "cell": {"a": 4.361, "b": 6.292, "c": 8.979, "alpha": 76.05, "beta": 89.08, "gamma": 72.33}, "sites": [["Mg", "2i", 0.0643, 0.4229, 0.3315], ["Mg", "2i", 0.1643, 0.2144, 0.0089], ["Mg", "2i", 0.2593, 0.0123, 0.6666], ["Si", "2i", 0.3223, 0.7848, 0.1979], ["Si", "2i", 0.3727, 0.7075, 0.4733], ["Si", "2i", 0.4261, 0.5788, 0.8651]]}}, "values": {"formation_energy_eV_per_atom": -0.004, "energy_above_hull_meV_per_atom": 148, "cohesive_energy_eV_per_atom": 3.19, "band_gap_eV": 0.0, "states_at_fermi_level_per_eV_per_atom": 0.24, "unenhanced_sommerfeld_coefficient_mJ_per_K2_per_mol_of_atoms": 0.57, "density_g_per_cm3": 2.32, "volume_Å3_per_atom": 18.76, "magnetic_order": "none", "dimensions_of_bonding": 3, "is_polar": false, "nearest_neighbours_Å": {"Si–Si": 2.38, "Mg–Si": 2.7}, "neighbours": {"Mg1": "6 Si at 2.73 to 2.91 Å and 7 Mg at 3.30 to 3.50 Å", "Mg2": "6 Si at 2.70 to 2.90 Å and 8 Mg at 3.34 to 3.64 Å [1 more Si at 3.43 Å]", "Mg3": "6 Si at 2.79 to 2.89 Å and 8 Mg at 3.30 to 3.64 Å", "Si1": "2 Si at 2.39 and 2.42 Å (105° apart) and 6 Mg at 2.70 to 2.90 Å", "Si2": "2 Si at 2.39 and 2.46 Å (99° apart) and 6 Mg at 2.73 to 2.91 Å", "Si3": "2 Si at 2.38 and 2.42 Å (94° apart) and 6 Mg at 2.77 to 2.88 Å [1 more Mg at 3.43 Å]"}, "lowest_mixture_of_other_formulas": [{"formula": "Mg2Si", "space_group": "Fm-3m", "share_of_atoms": 0.75, "formation_energy_eV_per_atom": -0.204, "structure_is_from": "the Materials Project"}, {"formula": "Si", "share_of_atoms": 0.25}], "energy_above_that_mixture_meV_per_atom": 148}, "notes_on_the_results": {"notes": ["Another structure of this formula, one built by analogy with a form of SrSi, in space group Pnma, lies 33 meV per atom below the crystal. That structure has a formation energy of −0.037 eV per atom and 18.9 Å³ per atom, and is listed with 8 atoms in its primitive cell. On its own mesh of k-points, that structure's gap is zero in r²SCAN.", "No moments survive from a start with parallel spins.", "Its electrons could fill whole bands, but these overlap the next by at least 1.54 eV."]}, "run_times": {"relaxation_and_ground_state": ["The learned potential PET-MAD, first guess at the structure, which DFT may not use (12 atoms): 14 s on 4 vCPUs (AMD EPYC).", "r²SCAN single point (12 atoms, 48 k-points, spin-polarised): 30 s on 4 vCPUs (Intel Xeon).", "r²SCAN single point, 3 runs (12 atoms): from 3 s (160 k-points, light settings) to 7 s (480 k-points) on 16 vCPUs (AMD EPYC), summing to 15 s.", "r²SCAN relaxation, 2 runs (12 atoms): 23 s (192 k-points, 8 steps) and 59 s (480 k-points, 5 steps) on 16 vCPUs (Intel Xeon).", "r²SCAN single point with band energies (12 atoms, 216 k-points, bands at 574 k-points): 9 s on 16 vCPUs (AMD EPYC).", "Together these used 31 vCPU-minutes."]}}